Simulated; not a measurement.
{"formula": "C4H6S3", "space_group": "P2_1/c", "property": "relaxed structure and formation energy", "method": {"name": "r²SCAN+rVV10", "program": "dft", "known_error": "On molecular and organic crystals with hydrogen in our tests, none with a Hubbard U, it put 14 formation energies 0.1 eV per atom below their measured enthalpies, and made volumes 5% too small, on average. Its competing phases and elements may have used any of our builds. Put on one zero, their energies agreed within 0.13 meV per atom in nine of ten, but about one magnetic run in fifty ended in another state."}, "notes": ["The hull is built from a list of measured and predicted phases of these elements, in the same method. Most of those were relaxed by a learned potential and then loosely by DFT, which in a few left the potential's cell as it was.", "The formation energy leaves out zero-point energy, which matters with so much hydrogen.", "The cohesive energy is relative to free atoms, and not to free molecules.", "An organic compound can lie far above the hull and still keep, since its bonds change only over high barriers.", "The groups are judged by their atoms' distances, and leave out bonds to metals.", "A label such as C1 counts that element's sites, in the structure's order.", "The formation energy is relative to graphite, H₂ molecules and orthorhombic S₈.", "Our list of phases has no other structure of this formula, so none was compared.", "In a crystal of molecules, the gap in r²SCAN+rVV10 was typically 35 to 45% narrower than by G₀W₀ in our tests."], "structure": {"cell": {"a": 5.894, "b": 10.232, "c": 11.877, "beta": 120.34}, "sites": [["C", "4e", 0.0033, 0.0209, 0.2988], ["C", "4e", 0.1672, 0.0632, 0.24], ["C", "4e", 0.2102, 0.545, 0.6662], ["C", "4e", 0.3665, 0.6937, 0.8975], ["H", "4e", 0.0326, 0.6024, 0.1529], ["H", "4e", 0.0248, 0.5885, 0.5921], ["H", "4e", 0.0611, 0.1418, 0.1705], ["H", "4e", 0.1865, 0.0185, 0.7754], ["H", "4e", 0.314, 0.5086, 0.6181], ["H", "4e", 0.3543, 0.1041, 0.315], ["S", "4e", 0.1609, 0.6007, 0.9281], ["S", "4e", 0.4202, 0.6766, 0.769], ["S", "4e", 0.4673, 0.1869, -0.0034]], "relaxed_in": "r²SCAN+rVV10", "before_relaxation": {"source": "a measured one from the Crystallography Open Database", "space_group": "P2_1/c", "cell": {"a": 5.965, "b": 10.206, "c": 12.026, "beta": 119.06}, "sites": [["C", "4e", 0.0074, 0.0168, 0.3041], ["C", "4e", 0.1662, 0.0612, 0.244], ["C", "4e", 0.2088, 0.5468, 0.6705], ["C", "4e", 0.3642, 0.696, 0.8969], ["H", "4e", 0.0352, 0.5929, 0.1615], ["H", "4e", 0.0438, 0.5838, 0.6105], ["H", "4e", 0.0802, 0.1339, 0.1871], ["H", "4e", 0.152, 0.02, 0.7617], ["H", "4e", 0.2833, 0.5091, 0.6218], ["H", "4e", 0.331, 0.0922, 0.3101], ["S", "4e", 0.1631, 0.6035, 0.9298], ["S", "4e", 0.4156, 0.6778, 0.7692], ["S", "4e", 0.4746, 0.1846, 0.0017]]}}, "values": {"formation_energy_eV_per_atom": -0.035, "energy_above_hull_meV_per_atom": 113, "cohesive_energy_eV_per_atom": 4.2, "band_gap_eV": 2.56, "gap_is_direct": false, "least_direct_gap_eV": 2.57, "density_g_per_cm3": 1.61, "volume_Å3_per_atom": 11.89, "magnetic_order": "none", "covalent_groups_of_non_metals_per_formula_unit": {"C4H6S3": 1}, "dimensions_of_bonding": 0, "is_polar": false, "nearest_neighbours_Å": {"C–H": 1.09, "C–S": 1.67}, "neighbours": {"C1 and C3": "2 H at 1.09 Å (108° apart), 1 C at 1.51 Å and 1 S at 1.82 Å (C–C–S 114°)", "C2": "2 H at 1.09 Å (107° apart) and 2 C at 1.51 Å (C–C–C 113°)", "C4": "3 S (1 at 1.67 and 2 at 1.72 Å)", "H1, H2, H3, H4, H5 and H6": "1 C at 1.09 Å", "S1 and S2": "2 C at 1.72 to 1.82 Å (108° apart)", "S3": "1 C at 1.67 Å"}, "lowest_mixture_of_other_formulas": [{"formula": "CH4", "space_group": "I-43m", "share_of_atoms": 0.577, "formation_energy_eV_per_atom": -0.258, "structure_is_from": "the Materials Project"}, {"formula": "S", "share_of_atoms": 0.231}, {"formula": "C", "share_of_atoms": 0.192}], "energy_above_that_mixture_meV_per_atom": 113}, "measured": ["Measured at 150 K: a = 5.965 Å, b = 10.206 Å, c = 12.026 Å and β = 119.06° (Luo et al., Macromolecules, 2015; COD 1529846). The relaxed volume is 3.4% smaller. In the measured cell, the relaxed fractional coordinates put every atom but H within 0.07 Å of its measured place, and every H within 0.21 Å. A measured place of H is often rough, above all where it was found with X-rays, which hardly see H and put it too near the atom that it is bonded to.", "Measured: volume 12.31 Å³/atom (150 K, diffraction)."], "notes_on_the_results": {"notes": ["DFT reaches this structure both by itself and after a learned potential has taken the relaxation's first steps. No distortion of lower symmetry was looked for, except any that an order of spins or orbitals brings, so the crystal may be unstable against one.", "The strongest bonds, judged by their lengths, form separate C₄H₆S₃ groups, and the shortest contact between those is H–H at 2.48 Å. Between atoms other than H it is S–S at 3.54 Å.", "No moments survive from a start with parallel spins.", "The band gap is indirect, from a point near k = (0, 0, 0.22) to the zone-boundary point k = (0.5, 0, −1). The least direct gap lies at the zone-boundary point k = (0.5, 0, −1). Here k is in the reciprocal axes of the conventional cell."]}, "run_times": {"relaxation_and_ground_state": ["The learned potential PET-MAD, first guess at the structure, which DFT may not use (52 atoms): 33 s on 4 vCPUs (AMD EPYC).", "r²SCAN+rVV10 single point, 2 runs (52 atoms, 16 k-points, spin-polarised): 12 to 15 s each on 16 vCPUs (AMD EPYC).", "r²SCAN+rVV10 relaxation, 5 runs (52 atoms): from 9 s (16 k-points, 2 steps) to 31 s (16 k-points, 13 steps) on 16 vCPUs (AMD EPYC), summing to 88 s.", "r²SCAN+rVV10 single point with band energies, 3 runs (52 atoms, 16 k-points): from 9 s (bands at 15 k-points) to 22 s (bands at 70 k-points) on 16 vCPUs, summing to 50 s.", "Together these used 46 vCPU-minutes."]}}